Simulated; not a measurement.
{"formula": "C13H18N4S", "space_group": "P-1", "property": "band gap under pressure", "method": {"name": "r²SCAN+rVV10, from cells of slightly less and more volume with the shape and atoms relaxed, at 0 K", "program": "dft", "known_error": "In our tests of r²SCAN on nine mostly stiff crystals without moments, the gap's dE/d ln V was on average 1.0 eV from the measured one and its dE/dP 7 meV per GPa, though a soft crystal's error per GPa can be many times that."}, "notes": ["Its molecules, chains or layers are only weakly bound to one another, so the modulus, and any slope per GPa, is rough.", "The remaining notes are on the crystal's structure and ground state.", "In a crystal of molecules, the gap in r²SCAN+rVV10 was typically 35 to 45% narrower than by G₀W₀ in our tests."], "caution": "Some of these results are doubtful; see the notes after them.", "structure": {"cell": {"a": 7.474, "b": 8.677, "c": 11.246, "alpha": 84.07, "beta": 78.96, "gamma": 65.69}, "sites": [["C", "2i", 0.0381, 0.4925, 0.3114], ["C", "2i", 0.0584, 0.7288, 0.3889], ["C", "2i", 0.1061, 0.159, 0.6613], ["C", "2i", 0.1303, 0.4008, 0.7373], ["C", "2i", 0.1338, 0.5548, 0.3763], ["C", "2i", 0.1636, 0.9729, 0.649], ["C", "2i", 0.2034, 0.2247, 0.7241], ["C", "2i", 0.2315, 0.4786, 0.8007], ["C", "2i", 0.276, 0.7284, 0.0974], ["C", "2i", 0.2941, 0.9704, 0.9598], ["C", "2i", 0.3117, 0.4396, 0.4314], ["C", "2i", 0.3966, 0.1141, 0.7696], ["C", "2i", 0.4256, 0.939, 0.3327], ["H", "2i", 0.0937, 0.357, 0.3001], ["H", "2i", 0.0859, 0.9544, 0.5826], ["H", "2i", 0.1302, 0.7799, 0.4398], ["H", "2i", 0.1568, 0.6161, 0.7969], ["H", "2i", 0.1186, 0.9169, 0.7352], ["H", "2i", 0.1228, 0.744, 0.0999], ["H", "2i", 0.2296, 0.438, 0.8963], ["H", "2i", 0.2945, 0.3245, 0.4694], ["H", "2i", 0.3227, 0.901, 0.6216], ["H", "2i", 0.2814, 0.7937, 0.1733], ["H", "2i", 0.3736, 0.5949, 0.1004], ["H", "2i", 0.3871, 0.4449, 0.7591], ["H", "2i", 0.2874, 1.0118, 0.2974], ["H", "2i", 0.3329, 0.5019, 0.5038], ["H", "2i", 0.4467, 0.4009, 0.3633], ["H", "2i", 0.4203, 0.1872, 0.8339], ["H", "2i", 0.4186, 0.8241, 0.3786], ["H", "2i", 0.4409, 1.0141, 0.399], ["N", "2i", 0.3416, 0.8032, 0.9863], ["N", "2i", 0.3882, 0.9669, 0.8429], ["N", "2i", 0.4596, 0.7081, 0.8914], ["N", "2i", 0.4892, 0.807, 0.8054], ["S", "2i", 0.1639, 0.1359, 0.048]], "relaxed_in": "r²SCAN+rVV10", "starting_structure": "a measured one from the Crystallography Open Database"}, "values": {"gap_slope_with_pressure_meV_per_GPa": -29.9, "gap_slope_with_log_volume_eV": 0.31, "least_direct_gap_slope_with_log_volume_eV": 0.27, "hydrostatic_bulk_modulus_GPa": 10.5}, "ground_state": {"method": "r²SCAN+rVV10", "program": "dft", "energy_above_hull_meV_per_atom": 190, "band_gap_eV": 3.76, "magnetic_order": "none"}, "notes_on_the_results": {"notes": ["With 2% less and more volume (steps of 0.02 in ln V), and the shape and atoms relaxed, the pressure changes by +0.23 and −0.19 GPa, which is a bulk modulus of 10.5 GPa. Each 1% of volume changes a by 0.37%, b by 0.34% and c by 0.32%, and the angles too.", "The r²SCAN+rVV10 gap changes by −6 meV when squeezed and by +6 meV when stretched, so dE/d ln V is 0.31 eV and dE/dP is −29.9 meV per GPa.", "The least direct gap changes by −6 meV when squeezed and by +5 meV when stretched, so its dE/d ln V is 0.27 eV and its dE/dP is −25.4 meV per GPa.", "A slope of under 1 eV in the volume is within the method's error, so even its sign is unsure.", "The remaining notes are on the crystal's structure and ground state.", "Its volume ends 9% smaller than in the measured structure from which it began. The calculation leaves out thermal and zero-point expansion."]}, "run_times": {"this_property": ["r²SCAN+rVV10 relaxation in a fixed cell, 11 runs (72 atoms, 75 k-points): from 68 s (1 step) to 4.2 min (11 steps) on 16 vCPUs (Intel Xeon), summing to 33 min.", "r²SCAN+rVV10 single point with band energies, 3 runs (72 atoms, 18 k-points, bands at 24 k-points): 21 to 24 s each on 16 vCPUs (Intel Xeon), summing to 67 s.", "Together these used 9.1 vCPU-hours."]}}